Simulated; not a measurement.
{"formula": "Ni2PtSi", "space_group": "Fmmm", "property": "Bader charges", "method": {"name": "r²SCAN, with Bader's analysis of the density", "program": "our DFT code", "known_error": "In our tests on over 100 crystals, our DFT code's and VASP's mean charges of an element differed by 0.01 e in the median, and by about 0.3 e at most, in perchlorates, where our DFT code's match a calculation with all the electrons."}, "notes": ["Sites are numbered by element in the order of the structure's list, and are given only where an element's atoms differ by 0.05 e or more.", "A Bader charge is not an oxidation state: in a salt it's usually smaller, and in an alloy it also counts how the atoms share the space.", "Our own script averages the atoms' charges, and gives any maximum of the density on a bond between two like atoms of a non-metal or metalloid to those atoms.", "Electrons between the atoms, as in an electride, count as an atom's unless the density has a maximum there.", "The values leave out spin–orbit coupling."], "values": {"mean_charges_e": {"Ni": 0.03, "Pt": -0.99, "Si": 0.93}, "charges_of_unlike_sites_e": {"Ni1": 0.08, "Ni2": -0.01}, "mean_basin_volumes_Å3": {"Ni": 10.4, "Pt": 17.1, "Si": 9.8}}, "structure": {"cell": {"a": 7.024, "b": 7.336, "c": 7.393}, "sites": [["Ni", "8f", 0.25, 0.25, 0.25], ["Ni", "8i", 0, 0, 0.2127], ["Pt", "8g", 0.2918, 0, 0], ["Si", "8h", 0, 0.2316, 0]], "relaxed_in": "r²SCAN", "starting_structure": "a calculated one from the Alexandria database"}, "ground_state": {"method": "r²SCAN", "program": "our DFT code", "energy_above_hull_meV_per_atom": 51, "magnetic_order": "none"}, "run_times": {"this_property": ["Our DFT code, r²SCAN single point with Bader charges (8 atoms, 10×10×10 k-mesh): 36 s on 4 vCPUs (AMD EPYC)."]}}